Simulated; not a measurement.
{"material": "amorphous Sb₂₀Ag₁₅As₁₅Se₅₀", "nominal_atomic_percent": {"Ag": 15.0, "As": 15.0, "Sb": 20.0, "Se": 50.0}, "how_its_cells_were_made": "The learned potential PET-MAD-S 1.6 cooled 6 melts of about 100 atoms (starting temperature 1000 to 1200 K) at 8.2 to 9.5 K/ps, under 1 GPa and with its pressure corrected to DFT's, to 45% of their starting temperature, and then to 300 K in a few ps. VASP, in r²SCAN+rVV10 without spin, then relaxed each glass's atoms and volume at 0 K. The melts were cooled under a load, which was chosen to bring six trial glasses near their measured densities. So fast a quench leaves more disorder than a real glass has, and the composition may really crystallise or unmix.", "cell": "Number 2 of 6. One cell's values scatter about the glass's.", "atoms_in_the_cell": {"Ag": 15, "As": 15, "Sb": 20, "Se": 50}, "structure": {"method": "A learned potential's quench, last relaxed in r²SCAN+rVV10 by our DFT code.", "cubic_cell_side_angstrom": 13.921, "positions_angstrom": {"Ag": [[3.32, 3.76, 1.52], [0.56, 6.16, 6.99], [1.41, 7.13, 13.36], [5.86, 13.11, 0.73], [13.43, 0.78, 0.7], [6.48, 5.94, 9.83], [9.77, 8.05, 9.57], [10.82, 4.36, 3.12], [6.44, 2.32, 11.88], [8.04, 3.62, 6.31], [12.64, 7.46, 9.03], [6.95, 2.99, 9.0], [8.08, 1.28, 4.5], [5.46, 1.38, 2.82], [5.37, 4.45, 13.53]], "As": [[5.51, 12.48, 6.19], [12.55, 7.03, 2.83], [10.99, 7.55, 6.22], [4.12, 11.58, 1.91], [2.57, 12.23, 3.73], [3.66, 0.72, 10.49], [6.52, 10.02, 10.02], [3.78, 6.37, 12.79], [6.26, 5.48, 4.14], [2.5, 5.98, 5.05], [12.99, 2.87, 8.91], [8.08, 6.29, 0.14], [9.55, 1.23, 1.74], [0.25, 10.42, 1.79], [1.59, 0.8, 9.11]], "Sb": [[2.66, 0.71, 13.66], [2.61, 7.25, 2.62], [9.2, 9.63, 13.05], [2.23, 12.63, 7.56], [10.87, 4.48, 8.34], [5.16, 9.65, 3.49], [11.4, 12.83, 11.41], [12.51, 11.33, 7.71], [9.4, 11.09, 2.57], [4.1, 10.05, 11.34], [0.36, 10.33, 11.87], [2.42, 2.79, 7.54], [7.11, 13.6, 10.89], [2.84, 8.21, 9.41], [13.83, 4.29, 12.61], [9.64, 0.25, 7.79], [0.34, 3.27, 3.67], [11.92, 0.49, 4.82], [7.42, 8.05, 6.39], [10.17, 3.64, 13.01]], "Se": [[10.57, 8.12, 3.86], [9.6, 9.29, 7.26], [5.07, 5.86, 2.09], [4.69, 6.26, 5.91], [6.93, 0.42, 6.7], [11.8, 10.26, 10.89], [7.59, 8.14, 10.97], [12.17, 13.72, 8.98], [2.83, 3.73, 4.26], [2.46, 10.24, 0.75], [7.93, 13.51, 2.44], [6.0, 3.16, 4.69], [0.21, 12.37, 5.91], [10.9, 11.2, 0.5], [11.47, 13.77, 2.27], [5.0, 12.96, 9.42], [2.26, 3.17, 12.83], [0.28, 2.15, 6.12], [4.6, 2.87, 9.93], [9.43, 1.13, 13.24], [0.92, 4.49, 8.99], [9.39, 2.62, 9.56], [11.1, 5.94, 10.41], [5.09, 1.71, 0.25], [0.65, 7.78, 10.8], [1.0, 5.48, 1.64], [1.76, 0.84, 2.16], [4.08, 13.9, 4.72], [10.25, 7.24, 13.69], [3.94, 6.06, 10.41], [13.44, 8.88, 0.11], [13.14, 8.47, 6.75], [6.91, 11.2, 4.65], [8.84, 4.34, 1.42], [12.6, 2.45, 11.26], [7.68, 9.57, 1.35], [5.62, 9.14, 7.91], [0.98, 10.9, 9.01], [7.92, 5.83, 7.67], [6.94, 11.82, 12.65], [7.64, 4.78, 12.1], [12.45, 3.36, 0.72], [10.47, 12.42, 5.78], [0.31, 8.72, 3.61], [4.98, 8.41, 13.16], [3.16, 10.21, 5.08], [12.78, 5.42, 4.63], [10.32, 2.57, 5.1], [8.75, 12.26, 9.36], [13.71, 13.08, 12.54]]}}, "density": {"method": "The volume that VASP's r²SCAN+rVV10 gave after the learned potential's quench.", "known_error": "It was about 4% under the measured density in 32 chalcogenide glasses and films.", "g_per_cm3": 5.62}, "thermal_conductivity": {"method": "Calculated by the harmonic theory of Allen and Feldman, in r²SCAN+rVV10 without spin, by our plane-wave PAW DFT code. That relaxed the cell's atoms again at its volume, to 0.003 eV/Å, and found its force constants by perturbation theory, at 420 eV and Γ. They were interpolated to 4×4×4 wavevectors, with the long-ranged forces of the Born charges. A mode's diffusivity sums its couplings to the others by the heat flux, and we gave that sum's delta function a Gaussian's standard deviation of 0.35 meV, which is four spacings of the lower half of the modes. The modes have Bose–Einstein statistics, and the structure is frozen at every temperature. Anharmonicity, the long free paths of sound waves, any electrons' heat and a film's interfaces are left out.", "known_error": "It usually reads low, and it failed its check on changes. For about 35 chalcogenide glasses and films at room temperature, it gave a median of about 0.75 of the measured value, and 0.6 to 1.15 for eight in ten. Most bulk selenides read about 0.7, as did Ge₂Sb₂Te₅, the best-measured film, while one laboratory's films and two Te-rich glasses mostly read high. It followed the changes among bulk Ge–Ga–Se glasses, but among like tellurides it did worse than assuming none. Other temperatures are unchecked, and many such glasses soften or crystallise below 600 K.", "at_300_k_w_per_m_k": 0.182, "along_x_y_and_z_at_300_k_w_per_m_k": [0.192, 0.17, 0.183], "by_temperature_w_per_m_k": {"100 K": 0.164, "150 K": 0.174, "200 K": 0.179, "250 K": 0.181, "300 K": 0.182, "400 K": 0.183, "500 K": 0.184, "600 K": 0.184}}, "dielectric_response": {"method": "Perturbation theory in r²SCAN+rVV10 by our DFT code, on one shifted k-point, with the ions' part from the harmonic modes at Γ. One soft mode can dominate that part in a cell.", "known_error": "These weren't checked against measurements, and defect levels in a quenched cell's gap can inflate them. In 99 chalcogenide cells the electronic constant was a median 6% above that of a method in VASP, and the static one 9%. In this cell, the program warned that the k-points may be too few for this response.", "electronic_dielectric_constant": 12.2, "static_dielectric_constant": 23.6, "mean_born_charges_e": {"Ag": 1.11, "As": 1.36, "Sb": 3.22, "Se": -2.03}}, "run_times": ["r²SCAN+rVV10 relaxation, perturbation theory with a field and Allen–Feldman sums in our DFT code (100 atoms): 3,454 s on 16 vCPUs (AMD EPYC)."]}